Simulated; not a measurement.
{"material": "Pnma HfSi(001) on Pnma GeSe(100)", "family": "metals on semiconductors and insulators", "design": {"substrate": "GeSe", "film": "HfSi", "fit": 1}, "method": "One abrupt interface between two stoichiometric slabs in vacuum, at 0 K, with the film strained to the substrate. Indices are on the axes of each space group's standard setting. Each crystal was relaxed beforehand in r²SCAN+rVV10 in VASP. The learned potential PET-MAD ranked its faces and endings, and with D3 chose the arrangement, and but for magnetic metals and some other magnets set the film's thinning and inner displacements and each slab's far face, which DFT holds as they are. r²SCAN+rVV10 in our DFT code (PAW, 480 eV, dipole correction) relaxed up to 6 Å on each side of the interface, and the same atoms of each slab alone, for up to three pairs of endings. The values are those of the pair with the highest work of separation less the cost of its two cuts, which is the potential's less what the bare slabs gain in DFT. Band edges are those of the unstrained bulk crystals in HSE06, plus any spin–orbit shift from r²SCAN in VASP, lined up by the atoms' potentials in each slab's middle, and followed to the interface along any field there.", "check_against_measurements": {"summary": "The barriers were compared with published measurements on 249 pairs, whatever face was measured and with a pair's two barriers related by its measured gap, and were 0.45 eV off for electrons and 0.53 for holes (root mean square), with the largest misses on wide gaps. Their differences between two substrates under one metal beat predicting none, though for electrons only narrowly without the gaps of over 5 eV, but those between two metals on one substrate didn't: they were 0.44 eV off against 0.38, though 70% of those measured at 0.2 eV or more had the right sign. The works were compared with those of 62 pairs, mostly from liquid drops on ceramics or glass and then raised by 28% (the median by which the solid metals' calculated surface energies exceed their liquids' measured surface tensions), and were 0.76 J/m² too high on average, most of all on nitrides, SiC and diamond, and their differences were worse than predicting none (1.04 against 0.54 J/m²). The dipole is unchecked. Where two metals' barriers were calculated to differ by 0.65 eV or more, the measured difference was typically a third of that, so a ranking of metals is the calculation's, and may not hold in real contacts. The 25 electron barriers that were calculated at 0.6 eV or less, with 1.5 eV or more for holes, were 0.5 eV too low on average. About a fifth of the library was added after this comparison: most of its magnets, ordered alloys and semimetals, every crystal of over 24 atoms, and those with Pr, Nd or a noble gas. Eleven electron barriers with those metals, seven of them Cr's, were then 0.77 eV off, or 0.43 without Cr on BN, which was 2.2 eV too low. Three more were stopped unfinished.", "properties": {"electron barrier": {"bar": "missed, with an error in a change of substrate of 0.63 eV, against a bar of 0.40 and 1.31 for predicting no change", "least_change_taken_as_resolved": "0.65 eV"}, "hole barrier": {"bar": "missed, with an error in a change of substrate of 0.80 eV, against a bar of 0.40 and 1.71 for predicting no change", "least_change_taken_as_resolved": "0.8 eV"}}, "failed": {"a barrier's change between two metals on one substrate": "an error of 0.44 eV, against a bar of 0.40 and 0.38 for predicting no change", "work of separation": "an error in a change of 1.04 J/m², against a bar of 0.45 and 0.54 for predicting no change"}}, "warnings": ["Nothing tests whether the two crystals would react, or whether this interface could be grown. Other faces, endings or oxygen contents can give very different values."], "caution": "Some of these results are doubtful; see the notes after them.", "substrate": {"formula": "GeSe", "space_group": "Pnma", "lattice_lengths_A": [10.904, 3.785, 4.571], "face": "(100)", "cells_in_the_ending": 1, "outer_planes_before_relaxing": "GeSe, GeSe at 2.6 Å", "hse06_gap_eV": 1.33, "r2scan_rvv10_gap_without_spin_orbit_coupling_eV": 1.04, "spin_orbit_coupling_included": true, "bare_ionisation_energy_eV": 4.96, "bare_electron_affinity_eV": 3.63}, "film": {"formula": "HfSi", "space_group": "Pnma", "lattice_lengths_A": [6.853, 3.761, 5.218], "face": "(001)", "cells_in_the_ending": 1, "outer_planes_before_relaxing": "HfSi, HfSi at 1.3 Å, HfSi at 2.6 Å", "note": "The lattice lengths are the unstrained crystal's, and the bare levels the strained film's.", "bare_work_function_eV": 3.82}, "fit": "2 cells of HfSi(001) on 3 of GeSe(100), with [010] along [010], in 51.9 Å² and 100 atoms; the film is strained by +0.7% and +0.1% in the plane and −0.2% along its normal", "values": {"electron_barrier_eV": 0.17, "hole_barrier_eV": 1.16, "work_of_separation_J_per_m2": 1.48, "shortest_distance_across_A": 2.44, "interface_dipole_eV": 0.01}, "standard_errors": {"electron_barrier_eV": 0.2, "hole_barrier_eV": 0.2, "interface_dipole_eV": 0.2}, "definitions": {"electron_barrier_eV": "The substrate's conduction edge less the Fermi level.", "hole_barrier_eV": "The Fermi level less the substrate's valence edge.", "work_of_separation_J_per_m2": "The energy to part the interface into two relaxed slabs, with the film still strained.", "shortest_distance_across_A": "The shortest distance between an atom of the substrate and one of the film.", "interface_dipole_eV": "How far joining raises the film's levels against the substrate's, from where a common vacuum level puts them.", "standard_errors": "Rough allowances for tied endings, a field in a slab, charge in r²SCAN's bands or a semimetal's gap on the k-mesh. They aren't statistical, and leave out the method's own error."}, "search": ["the learned potential PET-MAD, with D3's dispersion, relaxed 32 placings, and has a work of separation of 1.54 J/m² for this one", "GeSe ends, before relaxing and in one cell of its face, in GeSe, GeSe at 2.6 Å", "HfSi ends, before relaxing and in one cell of its face, in HfSi, HfSi at 1.3 Å, HfSi at 2.6 Å"], "other_endings": [], "bonding": "shortest distance across 2.44 Å (Si–Ge, the film's atom first); contacts within 1.17 times their covalent radii and 0.7 Å of both atoms' shortest: Si–Ge 5.8 per nm² at 2.44–2.53 Å, Hf–Se 7.7 per nm² at 2.66–2.95 Å, Hf–Ge 11.6 per nm² at 2.84–3.12 Å", "structure": {"cell_A": [[3.785, 0.0, 0.0], [0.0, 13.713, 0.0], [0.0, 0.0, 53.76]], "symbols": "Ge Se Se Ge Ge Se Se Ge Ge Se Se Ge Ge Se Se Ge Ge Se Se Ge Ge Se Se Ge Ge Se Se Ge Ge Se Se Ge Ge Se Se Ge Ge Se Se Ge Ge Se Se Ge Ge Se Se Ge Ge Se Se Ge Ge Se Se Ge Ge Se Se Ge Hf Si Si Hf Hf Si Si Hf Hf Si Si Hf Hf Si Si Hf Hf Si Si Hf Hf Si Si Hf Hf Si Si Hf Hf Si Si Hf Hf Si Si Hf Hf Si Si Hf", "substrate_atoms": 60, "positions_from_the_learned_potential_A": [[2.83, 2.82, 7.42], [0.94, 4.54, 7.63], [2.84, 2.26, 9.89], [0.94, 0.55, 10.11], [2.84, 4.04, 12.94], [0.95, 2.34, 13.2], [2.84, 0.05, 15.43], [0.95, 1.75, 15.7], [2.84, 2.82, 18.39], [0.95, 4.52, 18.66], [2.84, 2.23, 20.88], [0.95, 0.53, 21.15], [2.84, 4.04, 23.84], [0.95, 2.34, 24.11], [2.84, 0.05, 26.34], [0.95, 1.75, 26.6], [2.86, 3.43, 29.77], [0.97, 5.17, 30.16], [2.84, 2.63, 32.13], [0.97, 13.37, 33.83], [2.83, 7.39, 7.42], [0.94, 9.11, 7.63], [2.84, 6.83, 9.89], [0.94, 5.12, 10.11], [2.84, 8.61, 12.94], [0.95, 6.91, 13.2], [2.84, 4.62, 15.43], [0.95, 6.33, 15.7], [2.84, 7.39, 18.39], [0.95, 9.09, 18.66], [2.84, 6.81, 20.88], [0.95, 5.1, 21.15], [2.84, 8.61, 23.84], [0.95, 6.91, 24.11], [2.84, 4.62, 26.34], [0.95, 6.33, 26.6], [2.84, 7.83, 28.7], [0.95, 9.28, 29.43], [2.86, 6.44, 33.18], [0.98, 4.67, 32.56], [2.83, 11.96, 7.42], [0.94, 13.68, 7.63], [2.84, 11.4, 9.89], [0.94, 9.69, 10.11], [2.84, 13.18, 12.94], [0.95, 11.48, 13.2], [2.84, 9.19, 15.43], [0.95, 10.9, 15.7], [2.84, 11.96, 18.39], [0.95, 13.66, 18.66], [2.84, 11.38, 20.88], [0.95, 9.67, 21.15], [2.84, 13.18, 23.84], [0.95, 11.48, 24.11], [2.84, 9.19, 26.34], [0.95, 10.9, 26.6], [2.85, 12.54, 29.11], [0.95, 0.26, 29.82], [2.86, 10.95, 32.02], [0.97, 9.3, 32.28], [2.87, 7.24, 46.23], [0.98, 5.45, 46.34], [0.98, 8.95, 45.31], [2.87, 10.89, 45.11], [0.98, 6.44, 43.76], [2.87, 8.37, 43.74], [2.87, 11.78, 42.56], [0.98, 9.85, 42.52], [2.87, 7.42, 41.19], [0.98, 5.5, 41.12], [0.98, 8.92, 39.98], [2.87, 10.85, 39.9], [0.98, 6.41, 38.58], [2.87, 8.33, 38.47], [2.87, 11.8, 37.4], [0.98, 9.88, 37.33], [2.87, 7.41, 35.8], [0.98, 5.46, 35.94], [0.98, 9.03, 34.78], [2.87, 10.98, 34.68], [2.87, 0.38, 46.23], [0.98, 12.31, 46.34], [0.98, 2.09, 45.31], [2.87, 4.03, 45.11], [0.98, 13.3, 43.76], [2.87, 1.51, 43.74], [2.87, 4.92, 42.56], [0.98, 3.0, 42.52], [2.87, 0.57, 41.19], [0.98, 12.35, 41.12], [0.98, 2.07, 39.98], [2.87, 4.0, 39.9], [0.98, 13.29, 38.63], [2.87, 1.49, 38.56], [2.87, 4.93, 37.33], [0.98, 3.0, 37.36], [2.87, 0.59, 36.03], [0.98, 12.37, 36.05], [0.98, 2.01, 34.84], [2.88, 3.95, 34.58]], "relaxed_positions_A": [[2.83, 2.82, 7.42], [0.94, 4.54, 7.63], [2.84, 2.26, 9.89], [0.94, 0.55, 10.11], [2.84, 4.04, 12.94], [0.95, 2.34, 13.2], [2.84, 0.05, 15.43], [0.95, 1.75, 15.7], [2.84, 2.82, 18.39], [0.95, 4.52, 18.66], [2.84, 2.23, 20.88], [0.95, 0.53, 21.15], [2.84, 4.04, 23.84], [0.95, 2.34, 24.11], [2.84, 0.05, 26.34], [0.95, 1.75, 26.6], [2.86, 3.47, 29.8], [0.97, 5.22, 30.22], [2.86, 2.61, 32.1], [0.97, 13.39, 33.87], [2.83, 7.39, 7.42], [0.94, 9.11, 7.63], [2.84, 6.83, 9.89], [0.94, 5.12, 10.11], [2.84, 8.61, 12.94], [0.95, 6.91, 13.2], [2.84, 4.62, 15.43], [0.95, 6.33, 15.7], [2.84, 7.39, 18.39], [0.95, 9.09, 18.66], [2.84, 6.81, 20.88], [0.95, 5.1, 21.15], [2.84, 8.61, 23.84], [0.95, 6.91, 24.11], [2.84, 4.62, 26.34], [0.95, 6.33, 26.6], [2.84, 7.77, 28.64], [0.95, 9.24, 29.34], [2.86, 6.52, 33.15], [0.97, 4.77, 32.63], [2.83, 11.96, 7.42], [0.94, 13.68, 7.63], [2.84, 11.4, 9.89], [0.94, 9.69, 10.11], [2.84, 13.18, 12.94], [0.95, 11.48, 13.2], [2.84, 9.19, 15.43], [0.95, 10.9, 15.7], [2.84, 11.96, 18.39], [0.95, 13.66, 18.66], [2.84, 11.38, 20.88], [0.95, 9.67, 21.15], [2.84, 13.18, 23.84], [0.95, 11.48, 24.11], [2.84, 9.19, 26.34], [0.95, 10.9, 26.6], [2.85, 12.39, 29.04], [0.95, 0.09, 29.79], [2.86, 10.89, 32.02], [0.97, 9.21, 32.27], [2.86, 7.26, 46.28], [0.97, 5.47, 46.39], [0.97, 8.97, 45.36], [2.86, 10.91, 45.16], [0.97, 6.46, 43.81], [2.86, 8.39, 43.79], [2.86, 11.8, 42.6], [0.97, 9.88, 42.57], [2.86, 7.45, 41.24], [0.97, 5.52, 41.17], [0.97, 8.95, 40.03], [2.86, 10.88, 39.95], [0.97, 6.41, 38.6], [2.86, 8.34, 38.48], [2.86, 11.81, 37.44], [0.97, 9.93, 37.36], [2.86, 7.43, 35.8], [0.97, 5.45, 35.94], [0.97, 9.08, 34.8], [2.86, 11.05, 34.68], [2.86, 0.41, 46.28], [0.97, 12.33, 46.39], [0.97, 2.11, 45.36], [2.86, 4.06, 45.16], [0.97, 13.32, 43.81], [2.86, 1.53, 43.79], [2.86, 4.94, 42.6], [0.97, 3.02, 42.57], [2.86, 0.59, 41.24], [0.97, 12.37, 41.17], [0.97, 2.09, 40.03], [2.86, 4.02, 39.95], [0.97, 13.31, 38.66], [2.86, 1.52, 38.59], [2.86, 4.91, 37.37], [0.97, 2.99, 37.37], [2.86, 0.63, 36.07], [0.97, 12.41, 36.1], [0.97, 2.03, 34.8], [2.86, 3.94, 34.57]], "largest_force_eV_per_A": 0.012}, "notes_on_the_results": {"known_limit": "The crystals have begun to react or mix, which the values include, where atoms have lost at least half of their shortest bonds to their own crystal and are bonded to the other: 1 Ge of GeSe (from Se to Si). Against measurements of liquid metals on crystals with a gap, this method's works of separation did worse than predicting no change. They are those of ideal, clean faces, and can be many times the measured ones, above all on diamond, SiC and nitrides.", "warnings": ["The Fermi level has reached r²SCAN's own conduction band, whose carriers hold it back, so the barriers are less sure. The edges are read just behind the relaxed atoms.", "The joined cell has rearranged, moving an atom of Ge in GeSe by 2.0 Å, and another search could end elsewhere.", "The calculated cell of GeSe differs in shape from its measured one by over 5%, so the fit and the strains may not be the real crystal's."]}, "run_times": ["structure search with the learned potential PET-MAD and D3 (100 atoms): 112 s on 16 vCPUs (Intel Xeon).", "r²SCAN+rVV10 potentials and edges of a bulk crystal in our DFT code (8 atoms): 7 s on 16 vCPUs (AMD EPYC).", "HSE06 band edges of a bulk crystal in our DFT code (8 atoms): 10 s on 16 vCPUs (AMD EPYC).", "r²SCAN+rVV10 relaxation of a slab in our DFT code, 3 runs (40 to 100 atoms): 47 to 446 s each on 16 vCPUs (AMD EPYC).", "r²SCAN+rVV10 single point of a slab in our DFT code, 3 runs (40 to 100 atoms): 18 to 303 s each on 16 vCPUs (AMD EPYC, Intel Xeon)."]}